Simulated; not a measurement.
{"formula": "Ca2Ir3AuGa4", "space_group": "P-4m2", "property": "electric field gradients and quadrupole couplings", "method": {"name": "r²SCAN", "program": "dft", "known_error": "These runs use's own PAW data, which differ from the ground state's."}, "notes": ["The gradients are for atoms at rest. Vzz is the tensor's principal value of largest size. A coupling is the size of eQVzz/h, for the isotope's tabulated quadrupole moment Q (Stone, IAEA, INDC(NDS)-0833, 2021). A site's number counts its element's sites in the structure's order.", "Spin–orbit coupling is left out, which can move the gradients at and beside Ir and Au. In our tests it moved some heavy elements' by next to nothing, and Bi's in Bi₂Se₃ by over half."], "caution": "Some of these results are doubtful; see the notes after them.", "structure": {"cell": {"a": 4.151, "c": 10.687}, "sites": [["Ca", "2g", 0, 0.5, 0.2571], ["Ir", "1a", 0, 0, 0], ["Ir", "2g", 0, 0.5, 0.6326], ["Au", "1b", 0.5, 0.5, 0], ["Ga", "1c", 0.5, 0.5, 0.5], ["Ga", "1d", 0, 0, 0.5], ["Ga", "2g", 0, 0.5, 0.8619]], "relaxed_in": "r²SCAN", "starting_structure": "a calculated one from the Alexandria database"}, "values": {"sites": {"Ca": {"Vzz_1e21_V_per_m2": 1.85, "asymmetry": 0.27, "isotope": "43Ca", "quadrupole_coupling_size_MHz": 1.82, "highest_NQR_line_MHz": 0.388}, "Ir1": {"Vzz_1e21_V_per_m2": 5.92, "asymmetry": 0.0, "isotope": "191Ir", "quadrupole_coupling_size_MHz": 117, "highest_NQR_line_MHz": 58.4}, "Ir2": {"Vzz_1e21_V_per_m2": -14.2, "asymmetry": 0.02, "isotope": "191Ir", "quadrupole_coupling_size_MHz": 280, "highest_NQR_line_MHz": 140}, "Au": {"Vzz_1e21_V_per_m2": 25.4, "asymmetry": 0.0, "Vzz_axis": "along c", "isotope": "197Au", "quadrupole_coupling_size_MHz": 336, "highest_NQR_line_MHz": 168}, "Ga1": {"Vzz_1e21_V_per_m2": -1.26, "asymmetry": 0.0, "isotope": "69Ga", "quadrupole_coupling_size_MHz": 5.21, "highest_NQR_line_MHz": 2.6}, "Ga2": {"Vzz_1e21_V_per_m2": -1.85, "asymmetry": 0.0, "isotope": "69Ga", "quadrupole_coupling_size_MHz": 7.65, "highest_NQR_line_MHz": 3.83}, "Ga3": {"Vzz_1e21_V_per_m2": -7.58, "asymmetry": 0.95, "isotope": "69Ga", "quadrupole_coupling_size_MHz": 31.3, "highest_NQR_line_MHz": 17.9}}}, "ground_state": {"method": "r²SCAN", "program": "dft", "energy_above_hull_meV_per_atom": 29, "magnetic_order": "none"}, "notes_on_the_results": {"notes": ["By Löwdin's projections in the DFT code, Au's d orbitals hold 9.54 electrons, and dxy + dx²−y² − (dxz + dyz)/2 − dz² is −0.04, with z along the axis of Vzz. These counts move charge from anions to cations, so they compare only between sites with like neighbours, and to about 0.03 electron. A positive imbalance makes Vzz more positive, but uneven p orbitals, which aren't counted, often outweigh it.", "The gradient at Au is less sure than the known error says. Those of linear gold(I) were 11 to 38% too small, and those of square-planar gold(III) up to 1.9 mm/s off, most of all where the measured one is near zero.", "The gradient at Ir1 and Ir2 is less sure than the known error says.", "At Ca, Ir1, Ir2, Ga1, Ga2 and Ga3, a coarser mesh of k-points may change the gradient by up to a quarter, or by 0.04 × 10²¹ V/m² where it is small.", "Where the asymmetry is near 1, Vzz's sign and axis say little."]}, "run_times": {"this_property": ["r²SCAN single point with electric field gradients (10 atoms, 2,250 k-points): 2.2 min on 4 vCPUs (Intel Xeon).", "r²SCAN single point with electric field gradients on a coarser k-mesh as a check (10 atoms, 968 k-points): 2.3 min on 4 vCPUs (Intel Xeon).", "r²SCAN single point (10 atoms, 486 k-points): 48 s on 4 vCPUs (AMD EPYC).", "Together these used 21 vCPU-minutes."]}}